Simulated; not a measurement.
{"formula": "TiVFeRu", "space_group": "P4mm", "property": "magnetic ground state among collinear orders", "method": {"name": "r²SCAN", "program": "dft", "known_error": "On metals of V to Ni other than oxides and halides in our tests, it told rightly whether a magnet has a net moment or is an antiferromagnet in 82 of 96, made strong magnets' net moments 14% too large on average, and gave moments to 13 of 22 that have no magnetic order. Its competing phases and elements may have used any of our builds. Put on one zero, their energies agreed within 0.13 meV per atom in nine of ten, but about one magnetic run in fifty ended in another state."}, "notes": ["The moments are spins alone, and a site's is that within a sphere whose radius is about 0.4 of its atom's shortest bond.", "The polarisation is averaged over about 0.1 eV.", "Moments that are too large can reverse the polarisation's sign, as they do in iron.", "r²SCAN puts the magnetic metals Cr, Fe and Co too low in energy beside many of their compounds, so one that has been made can seem unstable, most of all where that element is among its competing phases.", "In our tests r²SCAN made most magnetic metals' net moments too large, a few by over half. A weak moment can be several times too large, and even a large one may not be real."], "caution": "Some of these results are doubtful; see the notes after them.", "structure": {"cell": {"a": 2.992, "c": 5.971}, "sites": [["Ti", "1a", 0, 0, 0], ["V", "1a", 0, 0, 0.4851], ["Fe", "1b", 0.5, 0.5, 0.254], ["Ru", "1b", 0.5, 0.5, 0.7363]], "relaxed_in": "r²SCAN", "starting_structure": "a calculated one from the Alexandria database"}, "values": {"magnetic_order": "ferrimagnetic", "kind_of_order_is_decided_in_this_method": true, "net_moment_μB_per_formula_unit": 0.79, "magnetisation_T": 0.17, "site_moments_μB": {"Ti": -0.34, "V": -0.66, "Fe": 1.98, "Ru": 0.16}, "spin_polarisation_at_fermi_level_percent": 39, "list_of_orders": [{"order": "parallel spins on Fe with V opposed", "energy_meV_per_magnetic_atom": 0}, {"order": "spins opposed in none of the Fe–Fe pairs at 2.99 Å and 1/6 at 5.98 Å", "energy_meV_per_magnetic_atom": 4.8}, {"order": "spins opposed in none of the Fe–Fe pairs at 2.99 Å and 1/3 at 5.98 Å", "energy_meV_per_magnetic_atom": 12.4}, {"order": "spins opposed in half of the Fe–Fe pairs at 2.99 Å and none at 5.98 Å", "energy_meV_per_magnetic_atom": 41}, {"order": "spins opposed in all of the Fe–Fe pairs at 2.99 Å and none at 5.98 Å", "energy_meV_per_magnetic_atom": 71}]}, "ground_state": {"method": "r²SCAN", "program": "dft", "energy_above_hull_meV_per_atom": 124}, "notes_on_the_results": {"notes": ["By their coarse meshes of k-points, the list's energies can be several meV off.", "Spins are opposed in all of the Fe–V pairs at 2.53 Å and in none of the Fe–Fe pairs at 2.99 Å.", "This is the lowest state found from 14 collinear starts. The list's distances and energies, per V or Fe atom, are from rougher runs with fewer k-points, on the structure relaxed from parallel spins. With the two compared states relaxed and with the full k-points, the best other state of short period whose large spins aren't parallel (spins opposed in none of the pairs at 2.99 Å and 1/3 at 5.98 Å) lies 10.7 meV per V or Fe atom higher. An order that turns over less often, as with two layers up and two down, or unevenly, as with one spin in four, lies closer to parallel spins, at +5.0 meV per V or Fe atom with the full k-points, but isn't counted as the best other state. The list leaves out further states, from +51 up."]}}